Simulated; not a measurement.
{"formula": "Pr2GeBr2", "space_group": "P-3m1", "property": "effective masses", "method": {"name": "r²SCAN+rVV10 without spin–orbit coupling or phonons, as the bare bands' conductivity masses, averaged over each edge's carriers at 300 K", "program": "Our DFT code and BoltzTraP2 26.3.1", "known_error": "We have no test with 4f electrons in the core, and in our tests against HSE06 with spin–orbit coupling, r²SCAN's mean masses were 8% off for the electrons of 12 semiconductors and 13% off for the holes of nine, which were mostly too light."}, "notes": ["A carrier's mass is the harmonic mean over directions.", "The distance to the next band is the least at one k-point, among the states within 0.1 eV of the edge.", "Real 4f levels, which are left out, can lie within the gap, and then take the place of a band edge.", "Spin–orbit coupling splits a degenerate valence top, and can make the holes' density-of-states mass lighter.", "The remaining notes are on the crystal's structure and ground state.", "Pr is calculated as trivalent, with its 4f electrons held in the core, so their moment and levels are left out. Its PAW file is pslibrary's, regenerated with an added f projector that was set by agreement with VASP."], "caution": "The crystal's structure or ground state is in some doubt; see the notes after the results.", "values": {"electron_mass_mₑ": 0.29, "electron_masses_by_direction_mₑ": {"in the ab plane": 0.21, "along c": 0.95}, "electron_density_of_states_mass_mₑ": 0.96, "effective_density_of_conduction_states_at_300_K_per_cm3": 2.4e+19, "conduction_bottom_at": "M", "distance_to_the_next_conduction_band_eV": 2.39, "hole_mass_mₑ": 1.2, "hole_masses_by_direction_mₑ": {"in the ab plane": 0.85, "along c": 12}, "hole_density_of_states_mass_mₑ": 2.5, "effective_density_of_valence_states_at_300_K_per_cm3": 1e+20, "valence_top_at": "Γ", "distance_to_the_next_valence_band_eV": 0.0}, "structure": {"cell": {"a": 4.317, "c": 9.927}, "sites": [["Pr", "2d", "1/3", "2/3", 0.1694], ["Ge", "1a", 0, 0, 0], ["Br", "2d", "1/3", "2/3", 0.6514]], "relaxed_in": "r²SCAN+rVV10", "starting_structure": "a calculated one, made by putting other elements into a structure from the Materials Project or the Crystallography Open Database and relaxing it with the learned potential PET-OMat"}, "ground_state": {"method": "r²SCAN+rVV10", "program": "our DFT code", "energy_above_hull_meV_per_atom": 0, "magnetic_order_without_4f_moments": "none"}, "notes_on_the_results": {"notes": ["Two bands meet at the valence top, to within 5 meV.", "The remaining notes are on the crystal's structure and ground state.", "In r²SCAN+rVV10, a gap as narrow as this crystal's is often half the real one, or less."]}, "run_times": {"this_property": ["Our DFT code, r²SCAN+rVV10 single point with band energies (5 atoms, 196 k-points, bands at 54 k-points): 9 s on 4 vCPUs (Intel Xeon).", "Our DFT code, r²SCAN+rVV10 single point with band energies, 5 runs (5 atoms, 196 k-points): from 8 s (bands at 254 k-points) to 10 s (bands at 320 k-points) on 16 vCPUs (Intel Xeon), summing to 44 s.", "BoltzTraP2, band interpolation and Boltzmann transport (5 atoms, 3 bands, 749 irreducible k-points): 47 s on 4 vCPUs (AMD EPYC).", "Together these used 15 vCPU-minutes."]}}